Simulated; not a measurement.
{"formula": "Ba4LaCrTi4O15", "space_group": "Cmmm", "property": "infrared spectrum", "method": {"name": "r²SCAN+U (U = 1 eV on Cr and 1.4 eV on Ti), from the harmonic vibrations at Γ and the Born charges, with those charges from Berry phases, and with the electronic permittivity in HSE06", "program": "dft", "known_error": "In our tests of r²SCAN on 200 measured infrared and Raman lines of 41 crystals, half of the frequencies were within 1.6% and nine in ten within 7%, soft ones worst, but no intensity was compared with a measurement; none of those tests was on a magnet."}, "notes": ["By symmetry, the optical modes are 10Ag + 10B1g + 2B2g + 8B3g, seen in Raman spectra alone; 11B1u + 14B2u + 14B3u, seen in infrared spectra alone; and 3Au, seen in neither.", "Only a few kinds of bond are examined in naming a mode's motion, so it may also stretch others.", "The magnetic order has less symmetry than the atoms, and the modes are averaged over its domains, so any splitting that it causes is left out.", "The lines are at their harmonic, transverse frequencies, and a negative one is imaginary. Stability away from Γ wasn't calculated. Intensities are areas, averaged over directions and for a mole of the formula as it's written. A relative one has the largest as 100, and is null where symmetry forbids the line. Brackets give the direction of the field that is absorbed. Only the main shares of the kinetic energy are given.", "The remaining notes are on the crystal's structure and ground state.", "In our tests on oxides, the gap in r²SCAN with a U missed measured ones by 0.5 eV on average, and was about as often too wide as too narrow.", "r²SCAN+U can choose the wrong magnetic order, or give one to a crystal that really has none."], "caution": "Some of these results are doubtful; see the notes after them.", "structure": {"cell": {"a": 5.635, "b": 28.023, "c": 3.975}, "sites": [["Ba", "4i", 0, 0.1996, 0], ["Ba", "4i", 0, 0.4019, 0], ["La", "2a", 0, 0, 0], ["Cr", "2c", 0.5, 0, 0.5], ["Ti", "4j", 0, 0.098, 0.5], ["Ti", "4j", 0, 0.3006, 0.5], ["O", "2b", 0.5, 0, 0], ["O", "4f", 0.25, 0.25, 0.5], ["O", "4i", 0, 0.0958, 0], ["O", "4i", 0, 0.3004, 0], ["O", "8q", 0.2359, 0.0477, 0.5], ["O", "8q", 0.2496, 0.3511, 0.5]], "relaxed_in": "r²SCAN+U (U = 1 eV on Cr and 1.4 eV on Ti)", "starting_structure": "a calculated one from the Alexandria database"}, "values": {"infrared_active_lines": 39, "strongest_line_cm-1": null, "as_calculated_for_the_unstable_structure": {"strongest_line_cm-1": null, "its_intensity_km_per_mol": null, "total_intensity_km_per_mol": 45132, "highest_polar_longitudinal_frequency_cm-1": 721, "lines": [{"frequency_cm-1": -145, "symmetry": "B1u (∥ c)", "relative_intensity": 81, "raman_active": false, "kinetic_energy": "Ti 58%, O 41%", "motion": "stretches Ti–O"}, {"frequency_cm-1": -114, "symmetry": "B3g", "relative_intensity": null, "raman_active": true, "kinetic_energy": "Ti 82%, O 17%", "motion": "stretches Ti–O"}, {"frequency_cm-1": -89, "symmetry": "B3u (∥ a)", "relative_intensity": 100, "raman_active": false, "kinetic_energy": "O 45%, Ti 45%", "motion": "stretches Ti–O"}, {"frequency_cm-1": -32, "symmetry": "B2u (∥ b)", "relative_intensity": 86, "raman_active": false, "kinetic_energy": "La 41%, O 38%, Ti 18%", "motion": "stretches Ti–O"}, {"frequency_cm-1": 55, "symmetry": "B3u (∥ a)", "relative_intensity": 22, "raman_active": false, "kinetic_energy": "La 71%, O 25%"}, {"frequency_cm-1": 58, "symmetry": "B1u (∥ c)", "relative_intensity": 15, "raman_active": false, "kinetic_energy": "La 73%"}, {"frequency_cm-1": 71, "symmetry": "B1g", "relative_intensity": null, "raman_active": true, "kinetic_energy": "Ba 70%, Ti 19%"}, {"frequency_cm-1": 81, "symmetry": "B3g", "relative_intensity": null, "raman_active": true, "kinetic_energy": "Ba 69%, Ti 28%"}, {"frequency_cm-1": 87, "symmetry": "B3u (∥ a)", "relative_intensity": 0, "raman_active": false, "kinetic_energy": "Ba 71%"}, {"frequency_cm-1": 100, "symmetry": "B1u (∥ c)", "relative_intensity": 0, "raman_active": false, "kinetic_energy": "Ba 89%"}, {"frequency_cm-1": 105, "symmetry": "B1g", "relative_intensity": null, "raman_active": true, "kinetic_energy": "Ba 83%"}, {"frequency_cm-1": 109, "symmetry": "B1u (∥ c)", "relative_intensity": 28, "raman_active": false, "kinetic_energy": "Ti 44%, O 26%", "motion": "stretches Ti–O"}, {"frequency_cm-1": 111, "symmetry": "B3g", "relative_intensity": null, "raman_active": true, "kinetic_energy": "Ba 100%"}, {"frequency_cm-1": 114, "symmetry": "Ag", "relative_intensity": null, "raman_active": true, "kinetic_energy": "Ba 94%"}, {"frequency_cm-1": 118, "symmetry": "B2u (∥ b)", "relative_intensity": 0, "raman_active": false, "kinetic_energy": "Ba 96%"}, {"frequency_cm-1": 124, "symmetry": "Ag", "relative_intensity": null, "raman_active": true, "kinetic_energy": "Ba 98%"}, {"frequency_cm-1": 133, "symmetry": "B3g", "relative_intensity": null, "raman_active": true, "kinetic_energy": "Ti 61%, O 20%, Ba 19%", "motion": "stretches Ti–O"}, {"frequency_cm-1": 141, "symmetry": "B3u (∥ a)", "relative_intensity": 2, "raman_active": false, "kinetic_energy": "O 38%, Ba 37%, Cr 20%"}, {"frequency_cm-1": 151, "symmetry": "B1g", "relative_intensity": null, "raman_active": true, "kinetic_energy": "O 82%, Ba 17%"}, {"frequency_cm-1": 158, "symmetry": "B2u (∥ b)", "relative_intensity": 25, "raman_active": false, "kinetic_energy": "Ba 44%, O 36%"}, {"frequency_cm-1": 164, "symmetry": "B1u (∥ c)", "relative_intensity": 0, "raman_active": false, "kinetic_energy": "Ti 40%, Ba 30%, O 17%"}, {"frequency_cm-1": 187, "symmetry": "B2u (∥ b)", "relative_intensity": 14, "raman_active": false, "kinetic_energy": "Ti 59%, La 26%"}, {"frequency_cm-1": 193, "symmetry": "B1u (∥ c)", "relative_intensity": 5, "raman_active": false, "kinetic_energy": "O 49%, Ti 25%, Ba 19%"}, {"frequency_cm-1": 196, "symmetry": "B3g", "relative_intensity": null, "raman_active": true, "kinetic_energy": "O 74%"}, {"frequency_cm-1": 198, "symmetry": "B3u (∥ a)", "relative_intensity": 1, "raman_active": false, "kinetic_energy": "O 40%, Ti 31%, Ba 28%"}, {"frequency_cm-1": 215, "symmetry": "B1g", "relative_intensity": null, "raman_active": true, "kinetic_energy": "O 83%"}, {"frequency_cm-1": 216, "symmetry": "Ag", "relative_intensity": null, "raman_active": true, "kinetic_energy": "Ti 59%, O 40%"}, {"frequency_cm-1": 225, "symmetry": "B3u (∥ a)", "relative_intensity": 0, "raman_active": false, "kinetic_energy": "O 98%"}, {"frequency_cm-1": 238, "symmetry": "B2u (∥ b)", "relative_intensity": 21, "raman_active": false, "kinetic_energy": "O 34%, Cr 31%, Ti 27%"}, {"frequency_cm-1": 247, "symmetry": "B3u (∥ a)", "relative_intensity": 1, "raman_active": false, "kinetic_energy": "O 72%, Ti 20%"}, {"frequency_cm-1": 247, "symmetry": "B1g", "relative_intensity": null, "raman_active": true, "kinetic_energy": "Ti 62%, O 29%", "motion": "stretches Ti–O"}, {"frequency_cm-1": 269, "symmetry": "B2u (∥ b)", "relative_intensity": 0, "raman_active": false, "kinetic_energy": "O 71%, Cr 22%"}, {"frequency_cm-1": 280, "symmetry": "Ag", "relative_intensity": null, "raman_active": true, "kinetic_energy": "O 65%, Ti 31%"}, {"frequency_cm-1": 284, "symmetry": "B3g", "relative_intensity": null, "raman_active": true, "kinetic_energy": "O 92%"}, {"frequency_cm-1": 285, "symmetry": "B1g", "relative_intensity": null, "raman_active": true, "kinetic_energy": "O 69%, Ti 26%"}, {"frequency_cm-1": 287, "symmetry": "Au", "relative_intensity": null, "raman_active": false, "kinetic_energy": "O 100%"}, {"frequency_cm-1": 288, "symmetry": "B3u (∥ a)", "relative_intensity": 0, "raman_active": false, "kinetic_energy": "O 87%"}, {"frequency_cm-1": 292, "symmetry": "B1g", "relative_intensity": null, "raman_active": true, "kinetic_energy": "O 97%"}, {"frequency_cm-1": 296, "symmetry": "B1u (∥ c)", "relative_intensity": 12, "raman_active": false, "kinetic_energy": "O 58%, Cr 40%"}, {"frequency_cm-1": 297, "symmetry": "B3u (∥ a)", "relative_intensity": 0, "raman_active": false, "kinetic_energy": "O 96%"}, {"frequency_cm-1": 300, "symmetry": "B2u (∥ b)", "relative_intensity": 0, "raman_active": false, "kinetic_energy": "O 86%"}, {"frequency_cm-1": 302, "symmetry": "B2g", "relative_intensity": null, "raman_active": true, "kinetic_energy": "O 100%"}, {"frequency_cm-1": 314, "symmetry": "Au", "relative_intensity": null, "raman_active": false, "kinetic_energy": "O 100%"}, {"frequency_cm-1": 329, "symmetry": "B3u (∥ a)", "relative_intensity": 11, "raman_active": false, "kinetic_energy": "O 57%, Cr 23%, Ti 19%", "motion": "stretches Ti–O"}, {"frequency_cm-1": 336, "symmetry": "B2g", "relative_intensity": null, "raman_active": true, "kinetic_energy": "O 100%"}, {"frequency_cm-1": 341, "symmetry": "Ag", "relative_intensity": null, "raman_active": true, "kinetic_energy": "O 94%"}, {"frequency_cm-1": 348, "symmetry": "B2u (∥ b)", "relative_intensity": 2, "raman_active": false, "kinetic_energy": "O 97%"}, {"frequency_cm-1": 351, "symmetry": "Au", "relative_intensity": null, "raman_active": false, "kinetic_energy": "O 100%"}, {"frequency_cm-1": 358, "symmetry": "B1u (∥ c)", "relative_intensity": 1, "raman_active": false, "kinetic_energy": "O 88%"}, {"frequency_cm-1": 387, "symmetry": "B3u (∥ a)", "relative_intensity": 0, "raman_active": false, "kinetic_energy": "O 46%, Cr 41%", "motion": "stretches Ti–O"}, {"frequency_cm-1": 412, "symmetry": "B3g", "relative_intensity": null, "raman_active": true, "kinetic_energy": "O 95%", "motion": "stretches Ti–O"}, {"frequency_cm-1": 415, "symmetry": "B2u (∥ b)", "relative_intensity": 0, "raman_active": false, "kinetic_energy": "O 56%, Ti 23%, Cr 18%"}, {"frequency_cm-1": 421, "symmetry": "Ag", "relative_intensity": null, "raman_active": true, "kinetic_energy": "O 62%, Ti 37%"}, {"frequency_cm-1": 437, "symmetry": "B1g", "relative_intensity": null, "raman_active": true, "kinetic_energy": "Ti 61%, O 37%"}, {"frequency_cm-1": 451, "symmetry": "B3u (∥ a)", "relative_intensity": 0, "raman_active": false, "kinetic_energy": "O 69%, Ti 26%", "motion": "stretches Ti–O"}, {"frequency_cm-1": 454, "symmetry": "B1u (∥ c)", "relative_intensity": 0, "raman_active": false, "kinetic_energy": "O 94%", "motion": "stretches Ti–O"}, {"frequency_cm-1": 463, "symmetry": "B1g", "relative_intensity": null, "raman_active": true, "kinetic_energy": "O 89%", "motion": "stretches Ti–O"}, {"frequency_cm-1": 472, "symmetry": "B3u (∥ a)", "relative_intensity": 1, "raman_active": false, "kinetic_energy": "O 95%", "motion": "stretches Ti–O"}, {"frequency_cm-1": 480, "symmetry": "B3g", "relative_intensity": null, "raman_active": true, "kinetic_energy": "O 99%", "motion": "stretches Ti–O"}, {"frequency_cm-1": 480, "symmetry": "B1u (∥ c)", "relative_intensity": 0, "raman_active": false, "kinetic_energy": "O 94%", "motion": "stretches Ti–O and Cr–O"}, {"frequency_cm-1": 482, "symmetry": "B2u (∥ b)", "relative_intensity": 0, "raman_active": false, "kinetic_energy": "O 88%"}, {"frequency_cm-1": 488, "symmetry": "B2u (∥ b)", "relative_intensity": 7, "raman_active": false, "kinetic_energy": "O 98%", "motion": "stretches Ti–O"}, {"frequency_cm-1": 493, "symmetry": "Ag", "relative_intensity": null, "raman_active": true, "kinetic_energy": "O 76%, Ti 23%"}, {"frequency_cm-1": 494, "symmetry": "Ag", "relative_intensity": null, "raman_active": true, "kinetic_energy": "O 81%, Ti 19%"}, {"frequency_cm-1": 497, "symmetry": "B2u (∥ b)", "relative_intensity": 1, "raman_active": false, "kinetic_energy": "O 79%, Ti 20%"}, {"frequency_cm-1": 507, "symmetry": "B1u (∥ c)", "relative_intensity": 12, "raman_active": false, "kinetic_energy": "O 94%", "motion": "stretches Cr–O"}, {"frequency_cm-1": 538, "symmetry": "B1g", "relative_intensity": null, "raman_active": true, "kinetic_energy": "O 98%", "motion": "stretches Ti–O and Cr–O"}, {"frequency_cm-1": 541, "symmetry": "B3u (∥ a)", "relative_intensity": 12, "raman_active": false, "kinetic_energy": "O 98%", "motion": "stretches Ti–O and Cr–O"}, {"frequency_cm-1": 692, "symmetry": "Ag", "relative_intensity": null, "raman_active": true, "kinetic_energy": "O 85%", "motion": "stretches Ti–O"}, {"frequency_cm-1": 700, "symmetry": "B2u (∥ b)", "relative_intensity": 0, "raman_active": false, "kinetic_energy": "O 88%", "motion": "stretches Ti–O"}, {"frequency_cm-1": 718, "symmetry": "B2u (∥ b)", "relative_intensity": 0, "raman_active": false, "kinetic_energy": "O 98%", "motion": "stretches Ti–O"}, {"frequency_cm-1": 739, "symmetry": "Ag", "relative_intensity": null, "raman_active": true, "kinetic_energy": "O 95%", "motion": "stretches Ti–O and Cr–O"}]}}, "ground_state": {"method": "r²SCAN+U", "program": "dft", "energy_above_hull_meV_per_atom": 8, "magnetic_order": "antiferromagnetic"}, "notes_on_the_results": {"notes": ["Those differ slightly, which adds to the error of any difference between the runs, and can by itself fail a check.", "The field's k-mesh was a little too coarse. So HSE06's response is corrected by half of the change that PBEsol+U shows from that mesh to a converged one, since HSE06's electronic permittivity changed by about that share in our tests. Uncorrected, the mean electronic permittivity is 5.30. In our tests HSE06's electronic permittivity was 5% below the measured one in MnO, and 7 to 25% below PBEsol+U's in four oxides.", "The mode at 89i cm⁻¹ would give the strongest line if its frequency were real. The second strongest line, at 32i cm⁻¹, is 86% as strong as the strongest, so a small error could make them change places. No line or strength counts as a value, since the structure is unstable.", "The Born charges, as means over directions and each element's atoms, are 2.79 for Ba, 4.27 for La, 3.63 for Cr, 6.82 for Ti and −3.09 for O. A line's dipole needn't follow from the mean Born charges, since their principal values run from −5.60 to −1.93 for O.", "An imaginary frequency means that in r²SCAN+U the crystal would distort along that vibration. Moving the atoms along the vibration at 145i cm⁻¹ would lower the space group to Cmm2."]}, "run_times": {"this_property": ["r²SCAN+U finite-difference Γ-point phonons with their ground state (50 atoms, 30 k-points, spin-polarised): 1.9 h on 16 vCPUs (Intel Xeon).", "r²SCAN+U single point with Berry-phase polarisation, 51 runs (50 atoms, 50 k-points, spin-polarised): 63 s to 6.0 min each on 16 vCPUs, summing to 2.3 h.", "HSE06 single point (50 atoms, 9 k-points, spin-polarised): 2.1 min on 16 vCPUs (Intel Xeon).", "HSE06 DFPT permittivity and Born charges with their ground state (50 atoms, 9 k-points, spin-polarised): 66 min on 32 vCPUs (Intel Xeon).", "PBEsol+U single point, 2 runs (50 atoms, spin-polarised): 19 s (18 k-points) and 78 s (72 k-points) on 16 vCPUs (Intel Xeon).", "PBEsol+U single point with band energies, 3 runs (50 atoms, 72 k-points, spin-polarised): from 83 s (bands at 41 k-points) to 1.9 min (bands at 52 k-points) on 16 vCPUs (Intel Xeon), summing to 4.7 min.", "PBEsol+U DFPT permittivity and Born charges with their ground state (50 atoms, 9 k-points, spin-polarised): 10 min on 16 vCPUs (Intel Xeon).", "PBEsol+U DFPT permittivity and Born charges with their ground state (50 atoms, 30 k-points, further k-points of its own for the field's response, spin-polarised): 17 min on 16 vCPUs (Intel Xeon).", "Together these used 113 vCPU-hours."]}}